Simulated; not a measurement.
{"formula": "V2CrIr5", "space_group": "Pbam", "property": "Mössbauer parameters", "of": {"nucleus": "193Ir"}, "method": {"name": "r²SCAN", "program": "dft", "known_error": "These runs use the DFT code's usual PAW data, as the ground state did."}, "notes": ["The hyperfine field rests on the calculated magnetic order, leaves out its orbital and dipolar parts, which can be as large, and isn't given as a value. It has hardly been tested at this nucleus, and may be several times off.", "Spin–orbit coupling is left out, which can move the gradients at and beside Ir. In our tests it moved some heavy elements' by next to nothing, and Bi's in Bi₂Se₃ by over half.", "The gradients are those of the magnetic state, whose order, uneven filling of the orbitals or slight distortion can give a site a gradient or an asymmetry that the structure's symmetry forbids.", "The remaining notes are on the crystal's structure and ground state.", "r²SCAN puts the magnetic metals Cr, Fe and Co too low in energy beside many of their compounds, so one that has been made can seem unstable, most of all where that element is among its competing phases.", "r²SCAN can give a metal moments that are too large, or that the real one lacks, and can choose the wrong order."], "values": {"sites": {"Ir1": {"isomer_shift_mm_per_s": 0.97, "quadrupole_splitting_mm_per_s": 0.89, "Vzz_1e21_V_per_m2": 5.77, "asymmetry": 0.05, "Vzz_axis": "at 46° to its shortest bond (to V)", "contact_hyperfine_field_T": null}, "Ir2": {"isomer_shift_mm_per_s": 0.9, "quadrupole_splitting_mm_per_s": 0.71, "Vzz_1e21_V_per_m2": 4.58, "asymmetry": 0.12, "Vzz_axis": "at 40° to its shortest bond (to V)", "contact_hyperfine_field_T": null}, "Ir3": {"isomer_shift_mm_per_s": 0.87, "quadrupole_splitting_mm_per_s": 0.76, "Vzz_1e21_V_per_m2": 4.8, "asymmetry": 0.43, "Vzz_axis": "along c", "contact_hyperfine_field_T": null}}, "mean_isomer_shift_mm_per_s": 0.9}, "structure": {"cell": {"a": 5.361, "b": 10.708, "c": 3.837}, "sites": [["V", "4g", 0.228, 0.3701, 0], ["Cr", "2b", 0, 0, 0.5], ["Ir", "2d", 0, 0.5, 0.5], ["Ir", "4g", 0.2379, 0.1221, 0], ["Ir", "4h", 0.0117, 0.7498, 0.5]], "relaxed_in": "r²SCAN", "starting_structure": "a calculated one from the Alexandria database"}, "ground_state": {"method": "r²SCAN", "program": "dft", "energy_above_hull_meV_per_atom": 19, "magnetic_order": "antiferromagnetic"}, "notes_on_the_results": {"notes": ["The parameters are for atoms at rest. Velocities are for the γ ray of 73 keV. The splitting has the sign of eQVzz, for the ground level's tabulated quadrupole moment Q of +751 mb (Stone, IAEA, INDC(NDS)-0833, 2021). A site's number counts its element's sites in the structure's order.", "At Ir1 the calculation gives a contact hyperfine field of size 23.6 T.", "At Ir2 the calculation gives a contact hyperfine field of zero.", "At Ir3 the calculation gives a contact hyperfine field of size 12.3 T.", "By Löwdin's projections in the DFT code, Ir1's d orbitals hold 7.92 electrons, and dxy + dx²−y² − (dxz + dyz)/2 − dz² is −0.04, with z along the axis of Vzz; Ir2's d orbitals hold 7.92 electrons, and dxy + dx²−y² − (dxz + dyz)/2 − dz² is −0.04, with z along the axis of Vzz; Ir3's d orbitals hold 7.90 electrons, and dxy + dx²−y² − (dxz + dyz)/2 − dz² is +0.01, with z along the axis of Vzz. These counts move charge from anions to cations, so they compare only between sites with like neighbours, and to about 0.03 electron. A positive imbalance makes Vzz more positive, but uneven p orbitals, which aren't counted, often outweigh it.", "The isomer shift is against Ir metal, from the density at the nucleus by a straight line that is fitted to the measured shifts of 7 sites. So few sites make the known error itself unsure, and five of them are complex ions, which we calculated in salts of our own choice."]}, "run_times": {"this_property": ["r²SCAN single point with electric field gradients (32 atoms, 240 k-points, spin-polarised): 3.0 min on 16 vCPUs (Intel Xeon).", "r²SCAN single point with electric field gradients on a coarser k-mesh as a check (32 atoms, 120 k-points, spin-polarised): 5.1 min on 16 vCPUs (Intel Xeon).", "r²SCAN single point (32 atoms, 210 k-points, spin-polarised): 4.0 min on 16 vCPUs (Intel Xeon).", "Together these used 3.2 vCPU-hours."]}}